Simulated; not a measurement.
{"material": "amorphous SiO₂/largely crystalline HfO₂ with an oxide layer of 50% Eu and 50% Rb", "family": "dipole layers between amorphous silica and largely crystalline hafnia", "design": {"dopant": "Eu", "codopant": "Rb", "share": 50}, "added_cations_1e14_per_cm2": {"Eu": 3.63, "Rb": 3.63}, "method": "Learned potentials made this structure. NEP89 quenched the two films, and PET-MAD relaxed them, and then, with every mass set to 25 u, melted the middle of the stack at 5000 K, held it at 3200 K for 4.5 ps, cooled it to 1400 K in 9 ps and then to 100 K, and relaxed it. r²SCAN in VASP at 420 eV (PAW, Γ point, dipole correction) then relaxed it for up to 12 steps, towards 0.12 eV/Å. Atoms tagged 0 stayed where the potentials put them, and those tagged 2 moved as one body. A threshold shift is the vacuum step of a blank, which is the same stack with a layer of HfO₂, less this stack's. The learned potential is poor for open 4f shells, so it melted Y in place of Eu, and only the DFT relaxation tells the two apart. There Eu is trivalent, with its 4f electrons held in the core, so their levels are left out of the gap. Our DFT code has no PAW file of Eu, Gd or Yb with 4f in the core, so VASP calculated these cells. The undoped ones are our DFT code's.", "check_against_measurements": "This method missed its check: for six elements, differences between mean shifts were 0.32 V off, where 0.25 was allowed and predicting no change gives 0.44. That supports a large change's direction, and not its size. The other quantities are unchecked. No measured shift was compared for Eu. No measured shift was compared for Rb.", "limits": "There is no silicon channel, gate metal or fixed charge, and the layer was put at the interface by hand. The potentials have no explicit long-range electrostatics. PET-MAD's energies favour large dipoles more than r²SCAN's do, so it probably exaggerates differences between layers. The slab's free faces can set its gap. The melt's height is fixed by an assumed volume for each oxide, which the added thickness mostly repeats.", "note": "This is one small glass. Its step scatters from glass to glass by 0.6 to 1.2 V, depending on the layer, so only the mean of many is a prediction. A state's shares are of its weight inside VASP's PAW spheres, and another division would give other shares.", "zero_of_the_shifts": "The blank only adds HfO₂ to HfO₂, which should shift nothing, yet its vacuum step lies 0.26 ± 0.05 V from that of the stack with no layer, for an unknown cause. So the zero of these shifts is unsure by about that much, and those from the blank were mostly more negative than the measured ones.", "threshold_shift_of_all_cells_V": {"mean": -1.35, "standard_error": 0.097, "cells": 124, "mean_from_the_stack_with_no_layer": -1.085}, "r2SCAN": {"vacuum_step_hafnia_less_silica_eV": -0.359, "slab_gap_eV": 4.317, "highest_filled_state_shares": {"O": 0.86, "Si": 0.0, "Hf": 0.09, "Eu": 0.05, "Rb": 0.0}, "lowest_empty_state_shares": {"O": 0.15, "Si": 0.0, "Hf": 0.85, "Eu": 0.0, "Rb": 0.0}, "threshold_shift_V": -1.537, "largest_force_left_eV_per_angstrom": 0.057, "dopants": {"Eu": {"effective_coordination_number": 4.42, "oxygen_bond_angstrom": 2.264, "share_of_its_oxygens_on_Si": 0.56, "share_of_its_oxygens_on_Hf": 0.44}, "Rb": {"effective_coordination_number": 6.57, "oxygen_bond_angstrom": 2.978, "share_of_its_oxygens_on_Si": 0.66, "share_of_its_oxygens_on_Hf": 0.41}}, "Si_O_Si_bridges": 42, "oxygens_on_one_Si": 12, "O_O_bonds": 0}, "structure_from_the_learned_potentials": {"cell_angstrom": [10.5, 10.5, 29.0], "elements": "O O O O Si Si O Si Si Si Si O O Si O O O O Si O O O Si O O O Si Si O Si Si Si Si O O O O Si O O O Si O Si O O O O Si O O O O O O Si Si O Si O O O O O Si O O O O Si O O Hf O O O O O O O O O O O O O O Hf O Hf O Hf O O Hf O O O O O Hf Hf O Hf O O O O O Hf O Hf Hf Hf O Hf O Hf O Hf O O O O O O Hf Hf Hf O Hf O O O Hf Hf Hf O O O O Hf Hf O O Eu Eu Rb O Rb Eu O Rb O O Eu O O Rb O", "tags": "1110011010111111010010010010010001010111011110111000001101001110101001011121111211222112221122121211212122222221122212121212111222121121211211121111111111111111", "positions_angstrom": [[1.261, 3.181, 10.509], [1.91, 4.986, 15.121], [0.975, 3.913, 13.024], [1.158, 9.436, 7.114], [10.282, 9.322, 7.92], [7.746, 4.682, 11.299], [4.894, 0.612, 15.293], [3.871, 9.848, 6.428], [0.552, 2.752, 11.967], [7.702, 5.45, 6.379], [3.835, 0.184, 9.334], [4.598, 6.404, 10.923], [1.195, 5.712, 10.893], [9.405, 8.353, 13.405], [3.67, 8.192, 12.341], [9.196, 5.276, 11.73], [6.388, 6.367, 6.18], [1.367, 9.329, 11.486], [8.786, 3.986, 8.772], [4.925, 8.612, 6.258], [10.245, 4.605, 8.965], [4.45, 1.598, 8.749], [5.206, 7.167, 6.941], [9.38, 9.422, 12.089], [5.641, 7.363, 8.506], [8.546, 9.056, 5.34], [4.196, 6.658, 12.498], [4.771, 2.083, 7.236], [7.656, 3.997, 5.645], [1.167, 4.611, 9.712], [1.164, 9.407, 5.502], [3.706, 4.853, 7.836], [9.131, 0.048, 5.743], [4.93, 4.872, 8.929], [3.899, 6.18, 6.9], [8.006, 3.551, 10.094], [9.299, 10.493, 7.372], [10.38, 6.354, 11.607], [5.627, 9.907, 19.451], [5.227, 6.585, 13.696], [9.624, 7.906, 7.459], [10.396, 8.994, 10.901], [3.086, 5.504, 12.775], [6.342, 0.786, 15.965], [4.768, 9.944, 10.462], [0.422, 7.996, 5.094], [2.529, 0.683, 10.138], [6.987, 5.858, 10.44], [5.598, 6.187, 9.691], [3.931, 3.467, 7.004], [6.352, 2.299, 7.104], [4.395, 0.877, 6.193], [0.125, 0.099, 5.036], [2.744, 9.601, 5.243], [5.946, 9.51, 12.896], [2.124, 0.235, 11.642], [9.46, 7.758, 5.824], [10.023, 7.487, 10.49], [7.792, 2.586, 6.45], [8.871, 6.288, 5.604], [7.016, 3.939, 12.489], [0.094, 7.215, 12.977], [8.063, 7.532, 13.485], [8.246, 1.367, 5.461], [4.594, 9.51, 12.116], [8.867, 2.793, 7.662], [1.315, 1.37, 12.414], [2.251, 5.004, 8.535], [7.91, 5.144, 7.985], [2.405, 4.371, 13.711], [3.472, 9.816, 8.016], [10.299, 9.748, 9.476], [1.903, 2.621, 18.451], [8.462, 4.304, 18.242], [1.512, 9.554, 23.961], [6.002, 4.617, 18.64], [9.507, 2.459, 12.084], [0.464, 4.013, 17.871], [3.632, 6.109, 20.265], [6.754, 6.056, 23.964], [3.17, 9.62, 20.33], [10.341, 2.021, 15.026], [1.826, 7.804, 22.144], [9.569, 9.559, 23.911], [9.566, 6.063, 23.918], [8.698, 7.814, 18.183], [0.444, 2.6, 20.011], [5.606, 0.806, 23.532], [4.356, 4.313, 21.951], [8.198, 6.06, 22.442], [6.802, 6.55, 16.36], [4.28, 7.942, 19.694], [4.356, 0.806, 21.946], [7.082, 4.308, 22.148], [7.354, 6.111, 18.128], [7.081, 0.808, 22.148], [0.456, 6.089, 19.682], [4.312, 6.066, 23.909], [8.418, 6.05, 20.272], [1.564, 9.992, 16.205], [5.61, 4.308, 23.536], [4.38, 0.865, 19.905], [7.08, 7.808, 22.15], [4.38, 4.257, 19.793], [1.829, 0.806, 22.144], [9.608, 0.808, 21.958], [9.568, 2.558, 23.913], [6.755, 9.558, 23.964], [1.827, 4.31, 22.138], [2.944, 9.556, 22.428], [4.313, 9.559, 23.901], [9.783, 0.833, 19.757], [1.971, 9.804, 18.131], [0.364, 0.806, 23.539], [9.608, 4.31, 21.959], [5.606, 7.807, 23.536], [0.469, 0.952, 18.094], [0.364, 4.307, 23.539], [2.089, 2.465, 16.417], [0.362, 7.805, 23.542], [0.434, 9.329, 19.433], [1.51, 6.053, 23.962], [8.443, 9.541, 20.29], [1.511, 2.56, 23.955], [6.207, 1.94, 17.125], [3.124, 2.567, 20.328], [7.159, 2.774, 18.648], [2.947, 6.058, 22.43], [8.196, 9.558, 22.44], [4.314, 2.558, 23.9], [9.905, 4.377, 19.72], [6.755, 2.557, 23.96], [7.636, 1.251, 15.071], [3.192, 0.887, 18.291], [8.198, 2.557, 22.438], [9.832, 7.666, 19.901], [2.945, 2.559, 22.426], [8.343, 0.734, 18.274], [8.429, 2.492, 20.258], [9.609, 7.805, 21.958], [3.122, 8.164, 18.122], [0.485, 3.749, 15.895], [7.292, 9.35, 18.544], [4.356, 7.806, 21.948], [5.651, 2.442, 19.916], [8.494, 3.015, 13.988], [9.778, 0.334, 16.118], [4.747, 4.528, 15.969], [3.238, 4.099, 18.272], [4.512, 3.169, 11.371], [2.854, 1.116, 14.958], [9.299, 4.49, 15.255], [7.615, 0.708, 10.905], [6.809, 9.767, 16.555], [9.729, 9.154, 14.743], [6.471, 8.013, 14.695], [6.132, 7.531, 18.961], [3.462, 0.158, 12.584], [0.687, 7.168, 16.129], [3.318, 3.062, 13.865]]}, "structure_after_r2SCAN": {"cell_angstrom": [10.5, 10.5, 29.0], "elements": "O O O O Si Si O Si Si Si Si O O Si O O O O Si O O O Si O O O Si Si O Si Si Si Si O O O O Si O O O Si O Si O O O O Si O O O O O O Si Si O Si O O O O O Si O O O O Si O O Hf O O O O O O O O O O O O O O Hf O Hf O Hf O O Hf O O O O O Hf Hf O Hf O O O O O Hf O Hf Hf Hf O Hf O Hf O Hf O O O O O O Hf Hf Hf O Hf O O O Hf Hf Hf O O O O Hf Hf O O Eu Eu Rb O Rb Eu O Rb O O Eu O O Rb O", "tags": "1110011010111111010010010010010001010111011110111000001101001110101001011121111211222112221122121211212122222221122212121212111222121121211211121111111111111111", "positions_angstrom": [[1.303, 3.238, 10.519], [1.932, 5.172, 15.062], [0.974, 4.012, 13.005], [1.158, 9.436, 7.114], [10.282, 9.322, 7.92], [7.733, 4.74, 11.279], [4.961, 0.795, 15.318], [3.871, 9.848, 6.428], [0.573, 2.827, 11.963], [7.702, 5.45, 6.379], [3.812, 0.201, 9.325], [4.638, 6.51, 10.928], [1.156, 5.778, 10.859], [9.439, 8.426, 13.437], [3.677, 8.284, 12.349], [9.177, 5.325, 11.745], [6.388, 6.367, 6.18], [1.37, 9.38, 11.501], [8.786, 3.986, 8.772], [4.925, 8.612, 6.258], [10.246, 4.597, 8.956], [4.45, 1.598, 8.749], [5.206, 7.167, 6.941], [9.411, 9.5, 12.118], [5.641, 7.363, 8.506], [8.546, 9.056, 5.34], [4.211, 6.751, 12.491], [4.771, 2.083, 7.236], [7.656, 3.997, 5.645], [1.164, 4.651, 9.707], [1.164, 9.407, 5.502], [3.706, 4.853, 7.836], [9.131, 0.048, 5.743], [4.911, 4.895, 8.954], [3.899, 6.18, 6.9], [7.995, 3.588, 10.095], [9.299, 10.493, 7.372], [10.357, 6.41, 11.614], [5.679, 10.206, 19.464], [5.225, 6.692, 13.708], [9.624, 7.906, 7.459], [10.393, 9.047, 10.914], [3.078, 5.613, 12.701], [6.417, 1.022, 15.957], [4.754, 9.973, 10.443], [0.422, 7.996, 5.094], [2.504, 0.713, 10.118], [7.007, 5.912, 10.404], [5.599, 6.216, 9.692], [3.931, 3.467, 7.004], [6.352, 2.299, 7.104], [4.395, 0.877, 6.193], [0.125, 0.099, 5.036], [2.744, 9.601, 5.243], [5.948, 9.662, 12.862], [2.114, 0.294, 11.637], [9.46, 7.758, 5.824], [9.972, 7.547, 10.513], [7.792, 2.586, 6.45], [8.871, 6.288, 5.604], [6.964, 4.028, 12.461], [0.098, 7.27, 12.98], [8.066, 7.648, 13.485], [8.246, 1.367, 5.461], [4.592, 9.599, 12.094], [8.867, 2.793, 7.662], [1.321, 1.44, 12.41], [2.251, 5.004, 8.535], [7.91, 5.144, 7.985], [2.405, 4.511, 13.671], [3.472, 9.816, 8.016], [10.322, 9.765, 9.47], [1.977, 2.921, 18.46], [8.526, 4.614, 18.236], [1.596, 9.88, 23.928], [6.078, 4.919, 18.66], [9.526, 2.548, 12.049], [0.524, 4.286, 17.862], [3.721, 6.427, 20.233], [6.838, 6.382, 23.93], [3.219, 9.942, 20.295], [10.394, 2.211, 15.081], [1.91, 8.13, 22.111], [9.654, 9.885, 23.878], [9.65, 6.39, 23.885], [8.74, 8.127, 18.182], [0.511, 2.93, 20.014], [5.691, 1.133, 23.499], [4.441, 4.64, 21.918], [8.283, 6.386, 22.408], [6.815, 6.759, 16.4], [4.362, 8.261, 19.689], [4.44, 1.133, 21.913], [7.166, 4.635, 22.115], [7.411, 6.403, 18.162], [7.165, 1.134, 22.114], [0.504, 6.403, 19.623], [4.396, 6.392, 23.876], [8.49, 6.368, 20.256], [1.581, 10.196, 16.285], [5.695, 4.634, 23.502], [4.446, 1.177, 19.886], [7.165, 8.134, 22.117], [4.442, 4.57, 19.768], [1.914, 1.133, 22.11], [9.693, 1.134, 21.924], [9.652, 2.884, 23.879], [6.839, 9.884, 23.93], [1.911, 4.636, 22.105], [3.028, 9.882, 22.394], [4.398, 9.885, 23.868], [9.842, 1.173, 19.762], [2.044, 10.097, 18.213], [0.448, 1.132, 23.505], [9.692, 4.636, 21.925], [5.69, 8.133, 23.503], [0.569, 1.242, 18.151], [0.449, 4.633, 23.506], [2.154, 2.733, 16.432], [0.446, 8.131, 23.509], [0.496, 9.615, 19.459], [1.595, 6.379, 23.929], [8.514, 9.86, 20.282], [1.595, 2.886, 23.922], [6.347, 2.264, 17.035], [3.197, 2.875, 20.303], [7.234, 3.078, 18.62], [3.031, 6.384, 22.397], [8.281, 9.884, 22.407], [4.398, 2.885, 23.867], [9.972, 4.686, 19.7], [6.839, 2.884, 23.926], [7.678, 1.379, 14.983], [3.268, 1.188, 18.273], [8.283, 2.884, 22.405], [9.889, 7.971, 19.884], [3.03, 2.885, 22.392], [8.407, 1.052, 18.295], [8.497, 2.829, 20.232], [9.693, 8.131, 21.924], [3.226, 8.486, 18.109], [0.53, 3.962, 15.904], [7.349, 9.642, 18.588], [4.44, 8.132, 21.915], [5.712, 2.73, 19.84], [8.528, 3.211, 13.984], [9.795, 0.467, 16.164], [4.816, 4.711, 15.927], [3.306, 4.401, 18.252], [4.528, 3.151, 11.398], [2.865, 1.278, 15.005], [9.362, 4.711, 15.264], [7.584, 0.766, 11.066], [6.896, 10.048, 16.62], [9.793, 9.222, 14.771], [6.466, 8.2, 14.734], [6.208, 7.845, 18.975], [3.468, 0.247, 12.554], [0.943, 7.375, 16.246], [3.322, 3.207, 13.829]]}, "run_times": ["melt and quench of 2 cells with the learned potential PET-MAD, 64 runs (160 atoms): 1,997 to 6,272 s each on 4 vCPUs (AMD EPYC, Intel Xeon).", "r²SCAN relaxation in VASP, 124 runs (160 atoms): 859 to 5,820 s each on 16 vCPUs (AMD EPYC, Intel Xeon).", "HSE06 single point in VASP, 4 runs (160 atoms): 1,174 to 1,704 s each on 16 vCPUs (AMD EPYC).", "r²SCAN relaxation in VASP, with no result as it passed its time limit: 24,004 s on 16 vCPUs (AMD EPYC)."]}